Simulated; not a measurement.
{"formula": "BaCaInGa", "space_group": "F-43m", "property": "plasma frequency and Fermi velocity", "method": {"name": "r²SCAN", "program": "The DFT code and BoltzTraP2 26.3.1", "known_error": "In our tests on 28 metals, its plasma frequencies missed the measured ones by 13% in the median and were mostly too high, most of all in the magnets Fe and FeSn, at 1.7 and 2.6 times the measured."}, "notes": ["BoltzTraP2 interpolated the bands from 2456 irreducible k-points. The sums over the Fermi surface are at 300 K, without spin–orbit coupling. The plasma frequency is Drude's, unscreened. All electrons are taken to have one mean free path λ, which isn't calculated. Correlations that make electrons heavier are left out."], "structure": {"cell": {"a": 7.966}, "sites": [["Ba", "4a", 0, 0, 0], ["Ca", "4b", 0.5, 0.5, 0.5], ["In", "4c", 0.25, 0.25, 0.25], ["Ga", "4d", 0.75, 0.75, 0.75]], "relaxed_in": "r²SCAN", "starting_structure": "a calculated one from the Alexandria database"}, "values": {"plasma_frequency_eV": 3.81, "rms_fermi_velocity_1e5_m_per_s": 6.08, "resistivity_times_mean_free_path_1e-16_ohm_m2": 22.1}, "ground_state": {"method": "r²SCAN", "program": "dft", "energy_above_hull_meV_per_atom": 125, "magnetic_order": "none"}, "notes_on_the_results": {"notes": ["On their own k-mesh, these sums have 0.47 states per eV and atom at the Fermi level."]}, "run_times": {"this_property": ["r²SCAN single point with band energies, 9 runs (4 atoms, 7×7×7 k-mesh): from 7 s (bands at 29 k-points) to 27 s (bands at 320 k-points) on 4 vCPUs (AMD EPYC), summing to 2.8 min.", "r²SCAN single point with band energies, 2 runs (4 atoms, 7×7×7 k-mesh): 14 s (bands at 897 k-points) and 30 s (bands at 2,456 k-points) on 16 vCPUs (AMD EPYC).", "BoltzTraP2, band interpolation and Boltzmann transport, 6 runs (4 atoms, 3 bands): from 8 s (29 irreducible k-points) to 98 s (2,456 irreducible k-points) on 4 vCPUs (AMD EPYC), summing to 2.6 min.", "Together these used 33 vCPU-minutes."]}}